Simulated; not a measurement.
{"formula": "GaHf3N2", "space_group": "P6_3/mmc", "property": "orbital make-up of the electronic states", "method": {"name": "r²SCAN, with Löwdin's projections of the states", "program": "our DFT code", "known_error": "In our tests on 61 crystals, our DFT code and VASP agreed within 0.05 eV on a centre and 1 point on a share nine times in ten, but another choice of orbitals often changes a share by 10 to 60% of itself, and typically moves a centre by 0.1 eV, or by 0.3 for an early metal's d and 0.7 for a metal's p."}, "notes": ["Our DFT code projects the states on free atoms' orbitals, made orthogonal by Löwdin's method, and our own script averages over energy, so counts and shares are approximate.", "A shell's centre is the mean energy of the middle 80% of its filled states, over all its element's atoms, and its marks are the means around their 10% and 90% points. Its count includes its share of the bonds, so a formally empty shell has one too.", "What a shell has below the lowest energy that is counted, as in the 2s bands of N, O and F, is left out, so its count can be short.", "Energies are from the Fermi level, and states are counted down to −12 eV, or −17 for Ga 4s. A shell may have gaps between its marks, so its centre is a mean and needn't be a level. Weight in a distant band can pull a mark far out, and the centre too.", "Densities of states are of both spins, and are converged to about 5%, except beside narrow peaks and in dips. Those at the Fermi level are averaged over about 0.1 eV, so beside a steep edge they take in its tail.", "The rest of the states lies in shells that aren't named, such as most elements' outer s, or in no orbital, as between the atoms. Most metals' empty p shells aren't projected on, so their neighbours' counts and shares take in part of that weight.", "These states are calculated without spin–orbit coupling, which would split Hf 5d."], "structure": {"cell": {"a": 3.181, "c": 19.28}, "sites": [["Ga", "2b", 0, 0, 0.25], ["Hf", "2a", 0, 0, 0], ["Hf", "4f", "1/3", "2/3", 0.1362], ["N", "4f", "1/3", "2/3", 0.5666]], "relaxed_in": "r²SCAN", "starting_structure": "a calculated one from the Open Quantum Materials Database"}, "values": {"filled_shells": {"Ga 4s": {"electrons_per_atom": 1.1, "centre_eV": -6.29, "lower_mark_eV": -8.8, "upper_mark_eV": -3.4}, "Ga 4p": {"electrons_per_atom": 2.2, "centre_eV": -2.7, "lower_mark_eV": -6.9, "upper_mark_eV": -1.0}, "Hf 5d": {"electrons_per_atom": 2.6, "centre_eV": -3.38, "lower_mark_eV": -6.9, "upper_mark_eV": -0.3}, "N 2p": {"electrons_per_atom": 4.1, "centre_eV": -5.63, "lower_mark_eV": -7.2, "upper_mark_eV": -3.9}}, "states_at_the_fermi_level_per_eV_per_atom": 0.36, "mean_states_per_eV_per_atom_in_ranges_from_the_fermi_level": {"−1.5 to 0 eV": 0.38, "−0.3 to 0 eV": 0.47, "0 to 0.3 eV": 0.25, "0 to 1.5 eV": 0.28}, "shares_at_the_fermi_level_percent": {"Hf 5d": 84, "N 2p": 7, "Ga 4p": 4, "Ga 4s": 1, "the rest": 4}, "states_at_the_fermi_level_per_eV_per_atom_of_its_element": {"Ga 4s": 0.011, "Ga 4p": 0.092, "Hf 5d": 0.6, "N 2p": 0.08}}, "ground_state": {"method": "r²SCAN", "program": "our DFT code", "energy_above_hull_meV_per_atom": 52, "magnetic_order": "none"}, "notes_on_the_results": {"notes": ["Within 1.5 eV of the Fermi level the density of states, per eV and atom and averaged over about 0.1 eV, is highest (0.55) at −0.35 eV. It stays above half of that from −0.78 to +0.13 eV. Within 1.5 eV of the Fermi level it is lowest (0.15) at +0.50 eV."]}, "run_times": {"this_property": ["Our DFT code, r²SCAN single point with density of states (12 atoms, 507 k-points, 2,304-point k-mesh for the density of states): 23 s on 16 vCPUs (AMD EPYC)."]}}